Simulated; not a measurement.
{"formula": "La8Co3", "space_group": "R-3", "property": "magnetic ground state among collinear orders", "method": {"name": "r²SCAN", "program": "dft", "known_error": "On metals of V to Ni other than oxides and halides in our tests, it told rightly whether a magnet has a net moment or is an antiferromagnet in 82 of 96, made strong magnets' net moments 14% too large on average, and gave moments to 13 of 22 that have no magnetic order. Its competing phases and elements may have used any of our builds. Put on one zero, their energies agreed within 0.13 meV per atom in nine of ten, but about one magnetic run in fifty ended in another state."}, "notes": ["The moments are spins alone, and a site's is that within a sphere whose radius is about 0.4 of its atom's shortest bond.", "A label such as La1 counts that element's sites, in the structure's order.", "The polarisation is averaged over about 0.1 eV.", "Moments that are too large can reverse the polarisation's sign, as they do in iron.", "r²SCAN puts the magnetic metals Cr, Fe and Co too low in energy beside many of their compounds, so one that has been made can seem unstable, most of all where that element is among its competing phases.", "In our tests r²SCAN made most magnetic metals' net moments too large, a few by over half. A weak moment can be several times too large, and even a large one may not be real."], "caution": "Some of these results are doubtful; see the notes after them.", "structure": {"cell": {"a": 9.972, "c": 11.733}, "sites": [["La", "6c", 0, 0, 0.1767], ["La", "18f", 0.0374, 0.433, 0.2744], ["Co", "9d", 0.5, 0, 0.5]], "relaxed_in": "r²SCAN", "starting_structure": "a calculated one from the Alexandria database"}, "values": {"magnetic_order": "ferromagnetic", "kind_of_order_is_decided_in_this_method": false, "net_moment_μB_per_formula_unit": 0.7, "magnetisation_T": 0.024, "site_moments_μB": {"La1": -0.03, "Co": 0.15}, "spin_polarisation_at_fermi_level_percent": 1, "list_of_orders": [{"order": "parallel spins", "energy_meV_per_magnetic_atom": 0}, {"order": "no moments", "energy_meV_per_magnetic_atom": 2.7}]}, "ground_state": {"method": "r²SCAN", "program": "dft", "energy_above_hull_meV_per_atom": 94}, "notes_on_the_results": {"notes": ["By their coarse meshes of k-points, the list's energies can be several meV off.", "The magnetic order is undecided, since the lowest states are too close to rank with confidence. One of them has no moments, and the values are for another. DFT often gives a metal weak moments that the real one lacks, so this one's may not be real.", "No state is clearly lower than this one, of those found from five collinear starts. The list's distances and energies, per Co, are from rougher runs with fewer k-points, on the structure relaxed from parallel spins. With the full k-points, and relaxed only where that promised a gain, the best other state lies 1.4 meV per Co higher. One rougher run, whose opposed spins are slight within the atomic spheres, ended 2.7 meV per Co above parallel spins, and isn't counted among the other states."]}}